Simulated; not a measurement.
{"property": "binding energies and charge levels of a defect pair", "host": "wurtzite GaN", "formula": "GaN", "space_group": "P6_3mc", "defect": "O on a site of N next to Sc on a site of Ga", "symbol": "O_N–Sc_Ga", "method": "The defects' values and the gaps are calculated by DFT, and not measured. The main ones are the hybrid HSE06's, with r²SCAN's beside them where those were obtained. The program is the DFT code, a plane-wave PAW code, at 420 eV, with one mean-value k-point in each supercell. In every functional the cell is held at r²SCAN's lattice, and the host's sites and the distances between them are r²SCAN's. At each charge r²SCAN relaxed many starts in the small cell (sites, bonds made or broken, spins and random moves), and the best of those in the main cell. HSE06 then relaxed the best few at the charges that might be stable, with further starts where a carrier might settle on one atom. Charged cells have Kumagai and Oba's correction (Phys. Rev. B 89, 195205), by our own code, with the static permittivity. Band edges are the perfect crystal's in the same functional, a hybrid's from a coarse mesh plus r²SCAN's change to a fine one, and they aren't shifted to the measured gap. As a check of the size, r²SCAN's lowest structures were relaxed again in the large cell. There is no spin–orbit coupling, dispersion term or vibrational energy. Each run's spin is collinear and fixed. Open shells with no net spin were tried only on dangling bonds in a covalent crystal, or where some moments had turned over by themselves. Holes on separate anions were mostly tried only with parallel spins, so their net spin is undecided.", "known_error": "Against 60 measured levels of pairs, most of them in Si and none a deep one in an oxide, this method's HSE06 missed by 0.09 eV on average and by at most 0.42, so close levels or spins may be in the wrong order, and 14 of the 60 came out metastable or at or beyond a band's edge. Against 18 measured binding energies HSE06 missed by 0.21 eV on average and by at most 0.74, nearly always binding too strongly. Other functionals' values weren't checked against measurements. Levels in wide-gap oxides and nitrides are probably less sure, since they move with the share of exact exchange. The large cell moved about 95% of r²SCAN's levels and bindings by 0.09 eV or less, though it tends to move a layered host's further. Searching 61 defects again, with three times the random moves, found a lower state in HSE06 for 5 of them, by 0.2 to 0.5 eV, and at 7 of 183 stable charges.", "definitions": "The two parts are nearest neighbours of their kinds of site, and an interstitial lies beside its partner or on an atom beside it. A binding energy is the separate parts' energy less the pair's, so it's positive where they attract. At a fixed charge the parts share it in the cheapest way that their counted states allow, which may leave a hole (h⁺) or an electron (e⁻) to the crystal. At a given Fermi level each has its own stable charge, and electrons come and go at that level. A neutral defect is the lowest of its neutral state and its charged ones with their carriers given to the crystal, at the band's edge or self-trapped. Each charge has the lowest sites, shape and spin that were found for it, so a level may join states on unlike sites. Levels are thermodynamic. Stable charges, structures and unlabelled values are HSE06's. A level at or just beyond an edge is of a localised state, and may lie inside the real gap, above all where HSE06's is too narrow. Another functional's values are for the same charges, from its own valence band, and may lie outside its own gap. They're left out where no such state was obtained in it, or its lowest isn't counted. A state isn't counted if a carrier has over 30% of its weight spread on the far half of the atoms, so shallow, hydrogen-like levels are missing, and such a donor or acceptor shows as charged across the gap. Nor is one in which the host breaks down at an extreme charge, by joining its anions with more holes than the parts bring or by further atoms leaving their sites, though most that have a milder charge's shape do count, as do most pairs with v_O at +2. Such states weren't searched in full. A state's energy is its cell's less the perfect cell's, with its electrons exchanged at the valence band's top and no reservoir for its atoms. Its nearest atoms are in Å from its middle. An atom's moment is the spin in its share of the cell, which can be a neighbour's dangling bond's. A small v is a vacancy.", "notes_with_values_in_HSE06_unless_they_name_another_method": [], "band_gap_eV": {"HSE06": 3.2, "r2SCAN": 2.35}, "binding_energies": {"at_fixed_charge": [{"reaction": "O_N(+1) + Sc_Ga(0) → O_N–Sc_Ga(+1)", "binding_eV": {"HSE06": 0.35, "r2SCAN": 0.35, "r2SCAN_in_the_large_cell": 0.35}}], "by_fermi_level_in_HSE06": [{"fermi_level": "the valence band's top", "reaction": "O_N(+1) + Sc_Ga(0) → O_N–Sc_Ga(+1)", "binding_eV": {"HSE06": 0.35}}, {"fermi_level": "mid-gap", "reaction": "O_N(+1) + Sc_Ga(0) → O_N–Sc_Ga(+1)", "binding_eV": {"HSE06": 0.35}}, {"fermi_level": "the conduction band's bottom", "reaction": "O_N(+1) + Sc_Ga(0) → O_N–Sc_Ga(+1)", "binding_eV": {"HSE06": 0.35}}], "between_neutral_defects_in_HSE06": {"binding_eV": {"HSE06": 0.35}, "with_their_carriers_in_the_crystal": ["O_N–Sc_Ga(+1)", "O_N(+1)"]}, "further_apart_in_r2SCAN": {"charge": 1, "about": "Some pairings beyond nearest neighbours, on the nearest pair's kinds of site, each relaxed once at its spin, with no search. A negative energy means that it's bound more strongly.", "pairings": [{"sites_apart_Å": 3.23, "energy_above_the_nearest_pair_eV": {"r2SCAN": 0.38}}, {"sites_apart_Å": 3.73, "energy_above_the_nearest_pair_eV": {"r2SCAN": 0.36}}, {"sites_apart_Å": 3.74, "energy_above_the_nearest_pair_eV": {"r2SCAN": 0.35}}, {"sites_apart_Å": 4.54, "energy_above_the_nearest_pair_eV": {"r2SCAN": 0.35}}]}}, "stable_charges_in_HSE06": [1], "charge_transition_levels": [], "parts_alone": {"O_N": {"stable_charges_in_HSE06": [1], "charge_transition_levels": []}, "Sc_Ga": {"stable_charges_in_HSE06": [0], "charge_transition_levels": []}}, "states": [{"method": "HSE06", "charge": 1, "stable_for_fermi_levels_eV": [0.0, 3.2], "net_spin_μB": 0, "structure": "One O lies on a 4-fold site of N, with 3 Ga at 2.01 to 2.03 Å and 1 Sc at 2.07 Å. One Sc lies on a 4-fold site of Ga, with 3 N at 2.03 to 2.05 Å and 1 O at 2.07 Å. Those two atoms are 2.07 Å apart.", "energy_eV": {"HSE06": 1460.288}, "of_which_Kumagai_Oba_correction_eV": 0.204, "nearest_atoms": ["O -0.85 -0.49 -0.32", "Sc 0.85 0.49 0.32", "Ga -0.75 -2.37 0.40", "Ga -2.43 0.54 0.40", "N 2.54 -0.46 -0.29", "N 0.87 2.43 -0.29", "Ga -0.75 -0.44 -2.35", "N 0.87 0.50 2.37"], "next_state_found": {"method": "HSE06", "higher_by_eV": {"HSE06": 0.05}, "net_spin_μB": 0, "structure": "One O lies on a 4-fold site of N, with 3 Ga at 2.02 to 2.03 Å and 1 Sc at 2.08 Å. One Sc lies on a 4-fold site of Ga, with 3 N at 2.03 Å and 1 O at 2.08 Å. Those two atoms are 2.08 Å apart."}}], "search": {"charges_tried": [-1, 0, 1, 2, 3], "r2SCAN_relaxations_in_the_small_cell": 222, "r2SCAN_relaxations_in_the_main_cell": 12, "HSE06_relaxations": 2}, "host_crystal": {"lattice": "relaxed in r²SCAN", "primitive_cell_Å": ["3.1830 0.0000 0.0000", "-1.5915 2.7566 0.0000", "0.0000 0.0000 5.1833"], "atoms_Å": ["Ga 0.0000 1.8377 0.0001", "Ga 1.5915 0.9189 2.5917", "N 0.0000 1.8377 1.9530", "N 1.5915 0.9189 4.5447"], "static_permittivity_in_r2SCAN_xx_yy_zz": [9.6, 9.6, 10.6], "supercells": {"small": {"atoms": 72, "nearest_image_Å": 9.9}, "main": {"atoms": 156, "nearest_image_Å": 12.6, "matrix": [[3, -1, 1], [-2, -3, 2], [1, -2, -2]], "k_point": [0.23, 0.27, 0.25]}, "large": {"atoms": 312, "nearest_image_Å": 16.4}}}, "run_times": ["search of many r²SCAN relaxations, four at a time, in the small cell, 8 runs (72 atoms): 543 to 1,228 s each on 16 vCPUs (AMD EPYC).", "r²SCAN relaxation, in the main cell, 19 runs: 49 to 195 s each on 8 vCPUs (AMD EPYC).", "HSE06 band edges, in the primitive cell (4 atoms): 11 s on 32 vCPUs (AMD EPYC).", "r²SCAN band edges, in the primitive cell, 2 runs (4 atoms): 6 to 9 s each on 32 vCPUs (AMD EPYC).", "HSE06 relaxation, in the main cell, 3 runs: 6 s each on one H100.", "r²SCAN relaxation, in the large cell: 58 s on 32 vCPUs (AMD EPYC).", "r²SCAN relaxation, in the large cell: 5 s on one H100."]}